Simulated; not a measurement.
{"formula": "Co2HfAl", "space_group": "Fm-3m", "property": "Raman spectrum", "method": {"name": "harmonic modes at Γ, from force constants by displacements in r²SCAN", "program": "The DFT code, with our own scripts for the modes and their symmetries", "known_error": "In our tests on 8 metals, half of 23 measured Raman lines were met within 2.1%, but three were 13 to 15% off."}, "notes": ["The lines' areas aren't calculated.", "The magnetic order has less symmetry than the atoms, and the modes are averaged over its domains, so any splitting that it causes is left out.", "Scattering by magnons is left out.", "The k-points can move a metal's low modes far: in our tests a denser mesh raised one by half in one metal, and made a large imaginary one real in another.", "The values leave out spin–orbit coupling.", "The remaining notes are on the crystal's structure and ground state.", "r²SCAN can give a metal moments that are too large, or that the real one lacks, and can choose the wrong order."], "caution": "Some of these results are doubtful; see the notes after them.", "structure": {"cell": {"a": 6.029}, "sites": [["Co", "8c", 0.25, 0.25, 0.25], ["Hf", "4a", 0, 0, 0], ["Al", "4b", 0.5, 0.5, 0.5]], "relaxed_in": "r²SCAN", "starting_structure": "a calculated one from the Materials Project"}, "values": {"lines_allowed_by_symmetry": 1, "strongest_line_cm-1": 223, "strongest_line_percent_of_area": null, "strongest_line_efficiency_1e-9_per_cm_per_sr": null, "total_efficiency_1e-9_per_cm_per_sr": null, "lines": [{"frequency_cm-1": 223, "symmetry": "T2g", "kinetic_energy_and_motion": "Co 100%"}], "optical_modes_by_where_symmetry_allows_them": {"Raman": "T2g", "infrared": "2T1u"}}, "ground_state": {"method": "r²SCAN", "program": "dft", "energy_above_hull_meV_per_atom": 0, "magnetic_order": "antiferromagnetic"}, "notes_on_the_results": {"notes": ["In r²SCAN the crystal has no gap, so any laser would be in resonance.", "A separate calculation of its harmonic spectrum, by frozen waves, found no imaginary mode at its own wavevectors.", "The remaining notes are on the crystal's structure and ground state.", "In its magnetic order, a distortion strains the crystal by up to 2.1%, which is averaged out in the structure that is given."]}, "run_times": {"this_property": ["r²SCAN finite-difference Γ-point phonons with their ground state (8 atoms, 768 k-points, spin-polarised): 6.0 min on 16 vCPUs (AMD EPYC)."]}}